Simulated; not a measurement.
{"title": "A matched pair for the selective deposition of Mo: MoCl₅, with AcOH as the inhibitor, on oxidised Co and on SiO₂", "precursor": "MoCl₅ [molybdenum pentachloride]", "inhibitor": "AcOH [acetic acid]", "co-reactant": "H₂ [hydrogen]", "series": ["Selective deposition: MoCl₅ [molybdenum pentachloride], after AcOH [acetic acid], on two surfaces. The first is each member in turn, and the second is amorphous SiO₂ with 4.1 OH per nm²", "Selective deposition: MoCl₅ [molybdenum pentachloride], after each inhibitor, on two surfaces. The first is wurtzite CoO(0001) with 5.7 bridging OH per nm² (a model of cobalt's native oxide), and the second is amorphous SiO₂ with 4.1 OH per nm²"], "method": "Plane-wave PAW DFT, on periodic slabs. Learned potentials quenched any glass and proposed the poses and paths, and r²SCAN+rVV10 refined the lowest, so it gives the structures, bond lengths and charges. The other functionals' energies are single points on those structures, with hybrids only where the slab has a gap. A lower pose or path may exist, and only a few sorts of first reaction were searched. On a layer those were up to three sorts at what is left of the surface, and one attack on the inhibitor.", "known_errors": "Such calculations failed our test of whether they predict a measured selectivity. A kinetic rule, which we fixed beforehand, turned their energies into a call of growth on one surface, on the other, or with no selectivity. It was right for 22 of 50 published cases (44%), where always saying “no selectivity” is right for 25. Of the 25 selective cases it got 6 and had 3 backwards, and it called 9 of the other 25 selective. Where all the functionals agreed it was right for 19 of 38. On 24 further cases it got 11, as does that same guess. This tests the slabs, the energies and that rule together, and says nothing of any one energy's accuracy. The simpler comparisons of rates that are given here weren't tested themselves, and neither they nor the methods' agreement should be read as a forecast of whether or where a film grows. Each surface is one small, ideal patch, which is taken to stay as it is. A rate is that of the most reactive site that was found, however scarce, so a face with few such sites can seem as reactive as one with many. Steps, grain boundaries, dirt, later reactions, the precursor's decomposition in the gas and the growth of nuclei are left out, so a ratio of first steps' rates isn't a film's selectivity. This method's transition states missed our check against measurements: r²SCAN+rVV10 put 18 of 19, mostly of small molecules on silicon and metals, lower against the gas than experiments do, and was off by 0.38 eV on average (76% of their mean size, or 3.7 decades in a rate at 250 °C), and rev-vdW-DF2 by 0.30 eV (59%). A second check judged r²SCAN+rVV10's mean errors by pass marks that we fixed beforehand. Its measurements are mostly of small molecules, and its desorptions mostly of weakly bound ones, near 200 K. The 55 free-energy barriers to desorption from metals were 22% off, mostly too high, which passes, but is no better than guessing one value for all (rev-vdW-DF2 was 30% off, mostly too low, and misses). Without Au and Ag r²SCAN+rVV10's error is 32%, which would miss. The 31 on bare oxides and graphite were 18% off, which passes (rev-vdW-DF2 was 29% off, and misses). The 20 prefactors of desorption were 1.5 decades off, mostly too high, which only just passes, but is no better than guessing one value for all. The 16 free-energy barriers to a first reaction on metals were 26% off, mostly too low, which misses (rev-vdW-DF2 was 26% off, mostly too low, and misses). The 14 free-energy barriers to a layer's decomposition on metals were 51% off, mostly too high, which misses, and is no better than guessing one value for all (rev-vdW-DF2 was 50% off, and misses). The worst was four times too high, in a perfect layer that left its fragments no free site, and 3 more layers gave no value. The 10 chances that a precursor reacts at a collision were 4.2 decades off, too high in 8, which misses, and is no better than guessing one value for all (rev-vdW-DF2 was 4.0 decades off, too high in 8, and misses). About half of those references are our estimates from the dose that saturates a face, whereas the calculation is for its best site. The 12 chances that H₂ or CH₄ reacts at a collision with a metal were 1.6 decades off, too high in 12, which passes (rev-vdW-DF2 was 1.0 decades off, too high in 10, and passes). The 43 full layers' densities were 27% off, which misses. On metals the outcome was right for 42 of 43 molecules that react on heating, and 18 of 27 that leave whole, which misses. Another 5 of its slowest cases hadn't ended. No rate was checked for a precursor of Mo, Ru or Hf, on a native oxide, or for any precursor on a layer. On the cobalt oxide, rev-vdW-DF2 and optB88-vdW nearly close the slab's gap (to 0.1 and 0.2 eV, against 0.9 in r²SCAN+rVV10 and 2.6 in HSE06-D3(BJ)), so their values there deserve less trust. For two layers' loss by heat they put the products 0.4 to 1.1 eV (18 to 36%) below r²SCAN+rVV10's, where HSE06-D3(BJ) put them 0.3 eV above. The SiO₂ slab isn't in its lowest form. The values here count from the slab as it was prepared, unless they say otherwise.", "definitions": "Energies are electronic ones, in eV, with no zero-point term. A binding energy, a top and a reaction energy count from the surface and the molecule apart, and are negative where they lie lower. A reaction's top is its highest saddle, or what stands in for one, and its products may lie higher still. Its barrier is that top above the whole molecule's bound state, as it's given. No barrier was searched between that state and the gas or a path's start, so the desorption barrier is taken as the binding's size. A reaction's values are those of the site where its path was followed, and its product may lie lower at another. A table of the fastest reaction's rates takes each method's own fastest at each temperature. But on a layer each reaction's way in from the gas was followed too, and gives the top where it's the harder step. A layer's loss counts from the intact layer, with any co-reactant apart. It's that of one of the better-held molecules, so a weaker one may go sooner, and the last ones later. A method that has no value for it is given r²SCAN+rVV10's in the fates. Those and the uptakes are a freshly dosed layer's, before any co-reactant. A star marks what is bound to the surface, and ·H a molecule or ligand that has taken up a hydrogen.", "rates": {"about": "Rates are by transition-state theory, from each named method's energies on r²SCAN+rVV10's structures, with a value for each temperature. The spread is the range of the methods' logarithms. rev-vdW-DF2 and optB88-vdW are close kin, so their agreement shows little. Gases are ideal, with their translation, rigid rotation, symmetry number and spin. Calculated vibrations are r²SCAN+rVV10's harmonic ones, of the whole molecule and of the surface's light atoms that it engages. A small imaginary one counts as real, and any under 50 cm⁻¹ is raised to that. Vibrations from the clean face are r²SCAN+rVV10's harmonic ones for the same sort of state without the inhibitor, so they leave out any entropy that crowding takes. Estimated vibrations come from a rule of ours, which turns a gas's rigid motions into soft vibrations and is fitted to calculated ones, so their prefactors are only typical ones. On 919 calculated states, most of them outside that fit, it misses the free energy's thermal part by 12% on average (about 13-fold in a rate at 280 °C), and by far more with bulky ligands, so it's shifted to match a like calculated state where there is one. Every site is taken to cover 0.2 nm², to match the calculated one, to ignore its neighbours and to trap each molecule that strikes it while it's empty. Desorption follows from that by detailed balance. “At once” marks a constant over kT/h, about 10¹³ s⁻¹, where this theory fails and no spread is given. A reaction's rate is how fast an unreacted site is converted for good, if that were its only reaction. A product can fall back until its by-product leaves, or until a further step uses it up, which is assumed to take a second. Only the time that a site spends unreacted is counted, unless a reaction's note says otherwise, so a rate can exceed that step's. A reaction with no barrier, whose product lies below the bound molecule, is taken straight from the gas, with no wait as that molecule, so its rate is an upper limit. A layer's group that leaves as a molecule counts as lost only once it's in the gas. The rate includes the wait for a molecule, so it can't exceed the collisions, and methods that all reach that limit may still differ on the barrier. Tunnelling, other conformers and a weakly bound molecule's free gliding are left out, so the spread isn't the whole error. These are single steps on an ideal face, and not rates of growth.", "celsius": [250, 400, 550], "pressures_Pa": {"precursor": 10, "inhibitor": 100, "co-reactant": 100}}, "surfaces": {"oxidised Co": {"is": "wurtzite CoO(0001) with 5.7 bridging OH per nm² (a model of cobalt's native oxide)", "note": "A real native oxide is disordered, has the metal beneath it, and is closer to Co(OH)₂ and rock-salt CoO, whose Co has six bonds. Wurtzite stands in for those because a rock-salt slab had several orbital states within about 0.1 eV, between which repeated runs differed. No Hubbard U is applied to Co.", "slab's_band_edges_from_the_vacuum_eV": {"r²SCAN+rVV10": {"highest_filled": -4.19, "lowest_empty": -3.25}, "HSE06-D3(BJ)": {"highest_filled": -5.26, "lowest_empty": -2.65}}}, "SiO₂": {"is": "amorphous SiO₂ with 4.1 OH per nm²", "note": "This is one patch of 1.5 nm² of one glass, whose sites differ from each other and from other patches'. It has strained small rings, and hollows about 5 Å deep.", "slab's_band_edges_from_the_vacuum_eV": {"r²SCAN+rVV10": {"highest_filled": -8.15, "lowest_empty": -1.93}, "HSE06-D3(BJ)": {"highest_filled": -9.09, "lowest_empty": -1.75}}}}, "precursor_on_the_clean_surfaces": {"oxidised Co": {"cell": "1.40 nm², 120 atoms before the gas, 1×1 k-points and 540 eV", "doubts": ["Some of these results are doubtful; see the notes after them."], "whole_molecule": {"held_by": "1 bond between its Mo and the face's O, 2 bonds between its Cl and the face's Co and 2 hydrogen bonds between its Cl and the face's H", "shortest_distances_Å": {"its Mo to the face's O": 1.74, "its Cl to the face's Co": 2.29, "its Cl to the face's H": 2.28}, "its_most_stretched_bond": "Mo–Cl, by 17%", "bader_charge_of_the_bound_molecule_e": -0.72, "binding_energy_eV": {"r²SCAN+rVV10": -4.48, "rev-vdW-DF2": -4.07, "optB88-vdW": -4.3, "HSE06-D3(BJ)": -4.67, "spread": "0.60 eV (13%)"}, "vibrations": "calculated", "desorption": {"log10_prefactor_per_second_at_400_C": 17.3, "log10_rate_constant_per_second": {"r²SCAN+rVV10": [-24.5, -15.2, -9.3], "rev-vdW-DF2": [-20.5, -12.1, -6.7], "optB88-vdW": [-22.8, -13.8, -8.2], "HSE06-D3(BJ)": [-26.4, -16.6, -10.4], "spread": [5.9, 4.5, 3.7]}}}, "fastest_reaction_by_r²SCAN+rVV10_at_400_C": {"equation": "MoCl₅ → MoCl₄* + Cl*", "doubts": ["Its top is the highest structure on the lowest way through all that DFT's search calculated, and may be no true saddle.", "Some of these results are doubtful; see the notes after them."], "sort": "scission of its Mo–Cl bond", "lengths_at_its_top_Å": {"Mo–Cl, parting": 3.57, "Mo–O, forming": 1.72, "Cl–Co, forming": 2.25}, "bader_charge_of_the_gas's_atoms_at_its_end_e": -1.03, "reaction_energy_eV": {"r²SCAN+rVV10": -4.38, "rev-vdW-DF2": -3.93, "optB88-vdW": -4.11, "HSE06-D3(BJ)": -3.93, "spread": "0.45 eV (10%)"}, "vibrations": "calculated", "log10_prefactor_per_second_at_400_C": 13.2, "notes_on_the_results": {"doubts": ["An approximate top stands in for its transition state, so its rate is rough. By r²SCAN+rVV10 at 400 °C its product mostly falls back, so its rate rests on the assumed further step, and would be higher if that is quicker.", "Its reaction energy is that of a lower form of the product, to which no way was calculated."]}}, "notes_on_the_results": {"doubts": ["The face has rearranged under the bound molecule, in that 3 of its Co–O and 1 of its O–H bonds parted. The binding includes that, and no barrier to it was searched for."]}}, "SiO₂": {"whole_molecule": {"held_by": "1 bond between its Mo and the face's O and 1 hydrogen bond between its Cl and the face's H", "shortest_distances_Å": {"its Mo to the face's O": 2.28, "its Cl to the face's H": 2.11}, "bader_charge_of_the_bound_molecule_e": -0.04, "binding_energy_eV": {"r²SCAN+rVV10": -1.08, "rev-vdW-DF2": -0.9, "optB88-vdW": -1.18, "HSE06-D3(BJ)": -1.15, "spread": "0.28 eV (26%)"}, "vibrations": "calculated", "desorption": {"log10_prefactor_per_second_at_400_C": 17.6, "log10_rate_constant_per_second": {"r²SCAN+rVV10": [8.3, 10.4, 11.7], "rev-vdW-DF2": [10.0, 11.7, 12.8], "optB88-vdW": [7.4, 9.7, 11.1], "HSE06-D3(BJ)": [7.6, 9.9, 11.3], "spread": [2.6, 2.0, 1.7]}}}, "fastest_reaction_by_r²SCAN+rVV10_at_400_C": {"equation": "O–H* + MoCl₅ → O–MoCl₄* + HCl", "doubts": ["Some of these results are doubtful; see the notes after them."], "sort": "exchange of its Cl with the face's O–H", "lengths_at_its_top_Å": {"O–H, parting": 1.83, "H–Cl, forming": 1.31, "Mo–O, forming": 1.96}, "reaction_energy_with_the_by_product_in_the_gas_eV": {"r²SCAN+rVV10": -0.2, "rev-vdW-DF2": -0.15, "optB88-vdW": -0.4, "HSE06-D3(BJ)": -0.35, "spread": "0.25 eV (125%)"}, "the_same_with_the_product_settled_to_a_lower_form_which_the_rates_do_not_use_eV": {"r²SCAN+rVV10": -0.67, "rev-vdW-DF2": -0.5, "optB88-vdW": -0.65, "HSE06-D3(BJ)": -0.72, "spread": "0.22 eV (33%)"}, "desorption_barrier_of_the_by_product_eV": {"r²SCAN+rVV10": 0.34, "rev-vdW-DF2": 0.31, "optB88-vdW": 0.4, "HSE06-D3(BJ)": 0.37, "spread": "0.09 eV (26%)"}, "vibrations": "calculated", "log10_prefactor_per_second_at_400_C": 13.3, "notes_on_the_results": {"doubts": ["Another proposed path, which might be lower, came to nothing in DFT."]}}, "other_reactions": [{"equation": "MoCl₅ → MoCl₄* + Cl*", "no_result": "DFT followed it, but its top, its product or its rate was unsound, so its values are left out. As calculated it wasn't clearly faster than those that are given, though it might be."}]}}, "inhibitor_on_the_clean_surfaces": {"oxidised Co": {"cell": "1.40 nm², 120 atoms before the gas, 1×1 k-points and 540 eV", "whole_molecule": {"held_by": "1 hydrogen bond between its H and the face's O and 1 hydrogen bond between its O and the face's H", "shortest_distances_Å": {"its H to the face's O": 1.58, "its O to the face's H": 1.8}, "its_most_stretched_bond": "O–H, by 6%", "bader_charge_of_the_bound_molecule_e": -0.06, "binding_energy_eV": {"r²SCAN+rVV10": -0.83, "rev-vdW-DF2": -0.67, "optB88-vdW": -0.78, "HSE06-D3(BJ)": -0.8, "spread": "0.16 eV (19%)"}, "vibrations": "calculated", "desorption": {"log10_prefactor_per_second_at_400_C": 17.1, "log10_rate_constant_per_second": {"r²SCAN+rVV10": [10.1, 11.7, 12.6], "rev-vdW-DF2": [11.5, 12.8, "at once"], "optB88-vdW": [10.5, 12.0, 12.9], "HSE06-D3(BJ)": [10.3, 11.9, 12.8], "spread": [1.4, 1.1, null]}}}, "fastest_reaction_by_r²SCAN+rVV10_at_400_C": {"equation": "OH* + AcOH → OAc* + H₂O", "doubts": ["Some of these results are doubtful; see the notes after them."], "sort": "condensation of its O–H with the face's O–H group", "reaction_energy_with_the_by_product_in_the_gas_eV": {"r²SCAN+rVV10": -0.94, "rev-vdW-DF2": -0.86, "optB88-vdW": -0.93, "HSE06-D3(BJ)": -0.98, "spread": "0.12 eV (13%)"}, "vibrations": "calculated and estimated", "notes_on_the_results": {"doubts": ["No barrier was found on the path to its product, so its rate is an upper limit."]}}, "other_reactions": [{"equation": "AcOH → OAc* + H*, by O–H scission", "doubts": ["Some of these results are doubtful; see the notes after them."], "r²SCAN+rVV10": {"reaction_energy_eV": -1.83}, "notes_on_the_results": {"doubts": ["No barrier was found.", "At 400 °C its product mostly falls back.", "Its reaction energy is that of a lower form of the product, to which no way was calculated."]}}]}, "SiO₂": {"whole_molecule": {"held_by": "2 hydrogen bonds between its O and the face's H and 1 hydrogen bond between its H and the face's O", "shortest_distances_Å": {"its O to the face's H": 1.74, "its H to the face's O": 1.82}, "bader_charge_of_the_bound_molecule_e": 0.03, "binding_energy_eV": {"r²SCAN+rVV10": -1.1, "rev-vdW-DF2": -1.05, "optB88-vdW": -1.18, "HSE06-D3(BJ)": -1.12, "ωB97M-V": -1.06, "spread": "0.13 eV (12%)"}, "vibrations": "calculated", "desorption": {"log10_prefactor_per_second_at_400_C": 17.6, "log10_rate_constant_per_second": {"r²SCAN+rVV10": [8.2, 10.3, 11.6], "rev-vdW-DF2": [8.7, 10.7, 11.9], "optB88-vdW": [7.4, 9.7, 11.1], "HSE06-D3(BJ)": [8.0, 10.2, 11.5], "ωB97M-V": [8.6, 10.6, 11.8], "spread": [1.3, 1.0, 0.8]}}}, "fastest_reaction_by_r²SCAN+rVV10_at_400_C": {"equation": "OH* + AcOH → OAc* + H₂O", "sort": "condensation of its O–H with the face's O–H group", "lengths_at_its_top_Å": {"O–H, parting": 1.17, "Si–O, parting": 1.78, "H–O, forming": 1.22, "Si–O, forming": 1.84}, "reaction_energy_with_the_by_product_in_the_gas_eV": {"r²SCAN+rVV10": 0.02, "rev-vdW-DF2": 0.08, "optB88-vdW": -0.01, "HSE06-D3(BJ)": 0.03, "ωB97M-V": -0.02, "spread": "0.10 eV"}, "the_same_with_the_product_settled_to_a_lower_form_which_the_rates_do_not_use_eV": {"r²SCAN+rVV10": -0.14, "rev-vdW-DF2": -0.14, "optB88-vdW": -0.2, "HSE06-D3(BJ)": -0.17, "ωB97M-V": -0.16, "spread": "0.06 eV (43%)"}, "vibrations": "calculated", "log10_prefactor_per_second_at_400_C": 12.3}, "other_reactions": [{"equation": "AcOH → OAc* + H*, by O–H scission, opening one of the face's Si–O bonds", "doubts": ["Its top is the highest structure on the lowest way through all that DFT's search calculated, and may be no true saddle.", "Some of these results are doubtful; see the notes after them."], "r²SCAN+rVV10": {"reaction_energy_eV": -0.92}, "notes_on_the_results": {"doubts": ["At 400 °C its product mostly falls back.", "Its top has no imaginary vibration among the atoms that were moved, so it's very flat, or needs more of the face to move."]}}]}}, "inhibitor_layers": {"oxidised Co": {"form": "a layer of C₂H₃O₂ from AcOH, held by O–Co bonds, in place of some of the face's OH (AcOH + OH* → C₂H₃O₂* + H₂O)", "molecules_in_the_cell": 8, "molecules_per_nm2": 5.7, "height_Å": 3.0, "bonds_to_the_face": {"O–Co": {"for_each_molecule": 2.0, "mean_Å": 1.95}}, "share_of_the_face_hidden_from_above": 0.84, "widest_opening_from_above_Å": 1.4, "widest_opening_with_one_missing_Å": 4.0, "energy_of_adding_the_first_eV": {"r²SCAN+rVV10": -0.93, "rev-vdW-DF2": -0.84, "optB88-vdW": -0.92, "HSE06-D3(BJ)": -0.99, "spread": "0.15 eV (16%)"}, "loss_by_H₂": {"equation": "C₂H₃O₂* + H₂ → AcOH + H*", "doubts": ["Some of these results are doubtful; see the notes after them."], "note": "In r²SCAN+rVV10 its top is crossed far faster than this, and the rate is set by the escape of what leaves.", "reaction_energy_with_the_by_product_adsorbed_eV": {"r²SCAN+rVV10": 0.57, "rev-vdW-DF2": 0.5, "optB88-vdW": 0.53, "HSE06-D3(BJ)": 0.57, "spread": "0.07 eV (12%)"}, "reaction_energy_with_the_by_product_in_the_gas_eV": {"r²SCAN+rVV10": 2.08, "rev-vdW-DF2": 1.48, "optB88-vdW": 1.77, "HSE06-D3(BJ)": 2.03, "spread": "0.60 eV (29%)"}, "vibrations": "calculated", "log10_rate_per_molecule_per_second": {"r²SCAN+rVV10": [-11.6, -7.1, -4.3], "rev-vdW-DF2": [-5.8, -2.8, -1.2], "optB88-vdW": [-8.6, -4.8, -2.4], "HSE06-D3(BJ)": [-11.1, -6.7, -3.9], "spread": [5.8, 4.3, 3.1]}, "notes_on_the_results": {"doubts": ["A stretch of its way has no located saddle, and a higher one may lie there.", "Its saddle is very loose, or another motion's."]}}}, "SiO₂": {"form": "a layer of C₂H₃O₂ from AcOH, held by O–Si bonds, in place of some of the face's OH (AcOH + OH* → C₂H₃O₂* + H₂O)", "molecules_in_the_cell": 5, "molecules_per_nm2": 3.4, "height_Å": 2.2, "bonds_to_the_face": {"O–Si": {"for_each_molecule": 1.0, "mean_Å": 1.65}}, "hydrogen_bonds": {"the face's O–H to its O": {"for_each_molecule": 0.2, "mean_Å": 1.73}}, "share_of_the_face_hidden_from_above": 0.6, "widest_opening_from_above_Å": 4.5, "widest_opening_with_one_missing_Å": 7.0, "face's_protons_left_in_the_cell": {"O–H": 1}, "energy_of_adding_the_first_eV": {"r²SCAN+rVV10": -0.14, "rev-vdW-DF2": -0.14, "optB88-vdW": -0.2, "HSE06-D3(BJ)": -0.17, "ωB97M-V": -0.16, "spread": "0.06 eV (43%)"}, "loss_by_heat": {"equation": "C₂H₃O₂* + H* → AcOH", "doubts": ["Some of these results are doubtful; see the notes after them."], "reaction_energy_with_the_by_product_in_the_gas_eV": {"r²SCAN+rVV10": 1.58, "rev-vdW-DF2": 1.35, "optB88-vdW": 1.54, "HSE06-D3(BJ)": 1.57, "ωB97M-V": 1.6, "spread": "0.25 eV (16%)"}, "vibrations": "calculated", "log10_rate_per_molecule_per_second": {"r²SCAN+rVV10": [3.3, 5.9, 7.3], "rev-vdW-DF2": [4.8, 6.9, 8.1], "optB88-vdW": [3.9, 6.5, 7.9], "HSE06-D3(BJ)": [2.8, 5.3, 6.8], "ωB97M-V": [3.3, 5.8, 7.3], "spread": [2.0, 1.6, 1.3]}, "notes_on_the_results": {"doubts": ["The step C₂H₃O₂* + H* → AcOH uses up a cell's 1 remaining acidic H, so by itself it can take at most 1 of its 5 molecules, and only thins the layer.", "The layer is crowded, in that its weakest molecule gains 0.3 eV less than a lone one in r²SCAN+rVV10. Any one molecule's loss can relieve that, so a fast loss may only thin the layer."]}}, "loss_by_H₂": {"equation": "C₂H₃O₂* + H₂ → AcOH + H*", "doubts": ["Some of these results are doubtful; see the notes after them."], "reaction_energy_with_the_by_product_in_the_gas_eV": {"r²SCAN+rVV10": 1.15, "rev-vdW-DF2": 1.04, "optB88-vdW": 1.22, "HSE06-D3(BJ)": 1.04, "ωB97M-V": 1.14, "spread": "0.18 eV (16%)"}, "vibrations": "calculated", "log10_rate_per_molecule_per_second": {"r²SCAN+rVV10": [-12.8, -9.3, -7.0], "rev-vdW-DF2": [-12.8, -9.2, -7.0], "optB88-vdW": [-13.4, -9.7, -7.4], "HSE06-D3(BJ)": [-13.0, -9.4, -7.1], "ωB97M-V": [-14.5, -10.6, -8.1], "spread": [1.7, 1.4, 1.1]}, "notes_on_the_results": {"doubts": ["The layer is crowded, in that its weakest molecule gains 0.3 eV less than a lone one in r²SCAN+rVV10. Any one molecule's loss can relieve that, so a fast loss may only thin the layer."]}}}}, "precursor_on_a_full_layer": {"oxidised Co": {"cell": "1.40 nm², with 160 atoms in the slab and its layer, 1×1 k-points and a cutoff of 540 eV", "doubts": ["Some of these results are doubtful; see the notes after them."], "whole_molecule": {"held_by": "the charge that it has traded with the surface, with no bond or hydrogen bond, going by distances", "shortest_distances_Å": {"its Cl to an inhibitor's H": 2.75}, "height_of_its_Mo_above_the_undisturbed_layer's_highest_heavy_atom_Å": 2.6, "bader_charge_of_the_bound_molecule_e": -0.48, "binding_energy_eV": {"r²SCAN+rVV10": -0.95, "rev-vdW-DF2": -0.93, "optB88-vdW": -1.11, "HSE06-D3(BJ)": -0.47, "spread": "0.64 eV (67%)"}, "vibrations": "estimated", "desorption": {"log10_prefactor_per_second_at_400_C": 16.5, "log10_rate_constant_per_second": {"r²SCAN+rVV10": [8.7, 10.5, 11.6], "rev-vdW-DF2": [9.0, 10.7, 11.7], "optB88-vdW": [7.2, 9.3, 10.6], "HSE06-D3(BJ)": ["at once", "at once", "at once"]}}}, "notes_on_the_results": {"doubts": ["The bound precursor is partly or wholly an ion, with no bond to the face or the layer. Such ions repel, so this binding holds only for about one to a cell, and doesn't show that they would fill the sites.", "D3's coefficients for Mo switch near these structures, by a step of about 0.10 eV for each such atom, so HSE06-D3(BJ)'s values are less sure."]}}, "SiO₂": {"note": "These take the layer as given, though r²SCAN+rVV10 doesn't show it to stay at 250 or 400 or 550 °C.", "not_searched": ["The clean face's reaction MoCl₅ → MoCl₄* + Cl* wasn't searched here."], "whole_molecule": {"held_by": "bonding of its Mo to an inhibitor's O", "shortest_distances_Å": {"its Mo to an inhibitor's O": 2.13}, "height_of_its_Mo_above_the_undisturbed_layer's_highest_heavy_atom_Å": 0.5, "bader_charge_of_the_bound_molecule_e": -0.12, "binding_energy_eV": {"r²SCAN+rVV10": -1.18, "rev-vdW-DF2": -0.99, "optB88-vdW": -1.22, "HSE06-D3(BJ)": -1.16, "spread": "0.23 eV (19%)"}, "vibrations": "estimated", "desorption": {"log10_prefactor_per_second_at_400_C": 17.6, "log10_rate_constant_per_second": {"r²SCAN+rVV10": [6.7, 9.2, 10.7], "rev-vdW-DF2": [8.5, 10.6, 11.8], "optB88-vdW": [6.4, 8.9, 10.5], "HSE06-D3(BJ)": [6.9, 9.3, 10.8], "spread": [2.1, 1.7, 1.3]}}}, "other_reactions": [{"equation": "O–H* + MoCl₅ → O–MoCl₄* + HCl", "r²SCAN+rVV10": {"reaction_energy_with_the_by_product_in_the_gas_eV": 0.45}}]}}, "precursor_on_a_layer_with_one_molecule_missing": {"oxidised Co": {"cell": "1.40 nm², with 155 atoms in the slab and its layer, 1×1 k-points and a cutoff of 540 eV", "whole_molecule": {"held_by": "bonding of its Cl to the face's Co and hydrogen bonding of its Cl to the face's H", "shortest_distances_Å": {"its Cl to the face's H": 2.21, "its Cl to the face's Co": 2.34}, "height_of_its_Mo_above_the_undisturbed_layer's_highest_heavy_atom_Å": 0.8, "bader_charge_of_the_bound_molecule_e": -0.76, "binding_energy_eV": {"r²SCAN+rVV10": -1.49, "rev-vdW-DF2": -1.23, "optB88-vdW": -1.51, "HSE06-D3(BJ)": -0.78, "spread": "0.73 eV (49%)"}, "vibrations": "estimated", "desorption": {"log10_prefactor_per_second_at_400_C": 17.0, "log10_rate_constant_per_second": {"r²SCAN+rVV10": [3.6, 6.6, 8.5], "rev-vdW-DF2": [6.0, 8.5, 10.0], "optB88-vdW": [3.3, 6.4, 8.3], "HSE06-D3(BJ)": [10.4, 11.9, 12.8], "spread": [7.1, 5.5, 4.5]}}}, "notes_on_the_results": {"doubts": ["The whole precursor binds more strongly once it has entered between the inhibitors, which is listed as a reaction."]}}, "SiO₂": {"note": "These take the layer as given, though r²SCAN+rVV10 doesn't show it to stay at 250 or 400 or 550 °C.", "not_searched": ["The clean face's reaction MoCl₅ → MoCl₄* + Cl* wasn't searched here."], "whole_molecule": {"held_by": "bonding of its Mo to an inhibitor's O", "shortest_distances_Å": {"its Mo to an inhibitor's O": 2.14}, "height_of_its_Mo_above_the_undisturbed_layer's_highest_heavy_atom_Å": 0.5, "bader_charge_of_the_bound_molecule_e": -0.11, "binding_energy_eV": {"r²SCAN+rVV10": -1.14, "rev-vdW-DF2": -0.94, "optB88-vdW": -1.15, "HSE06-D3(BJ)": -1.1, "spread": "0.21 eV (18%)"}, "vibrations": "estimated", "desorption": {"log10_prefactor_per_second_at_400_C": 17.7, "log10_rate_constant_per_second": {"r²SCAN+rVV10": [6.8, 9.3, 10.8], "rev-vdW-DF2": [8.7, 10.8, 12.0], "optB88-vdW": [6.8, 9.2, 10.8], "HSE06-D3(BJ)": [7.2, 9.6, 11.1], "spread": [1.9, 1.6, 1.2]}}}, "fastest_reaction_by_r²SCAN+rVV10_at_400_C": {"equation": "O–H* + MoCl₅ → O–MoCl₄* + HCl", "sort": "exchange of its Cl with the face's O–H", "lengths_at_its_top_Å": {"O–H, parting": 1.38, "H–Cl, forming": 1.45, "Mo–O, forming": 2.04}, "reaction_energy_with_the_by_product_in_the_gas_eV": {"r²SCAN+rVV10": -0.22, "rev-vdW-DF2": -0.12, "optB88-vdW": -0.33, "HSE06-D3(BJ)": -0.41, "spread": "0.29 eV (132%)"}, "desorption_barrier_of_the_by_product_eV": {"r²SCAN+rVV10": 0.2, "rev-vdW-DF2": 0.21, "optB88-vdW": 0.27, "HSE06-D3(BJ)": 0.22, "spread": "0.07 eV (35%)"}, "vibrations": "calculated and from the clean face and estimated", "log10_prefactor_per_second_at_400_C": 13.2}, "other_reactions": [{"equation": "[C₂H₃O₂]* + MoCl₅ → Cl* + [C₂H₃O₂]MoCl₄, where the inhibitor's group is in square brackets", "doubts": ["Some of these results are doubtful; see the notes after them."], "r²SCAN+rVV10": {"reaction_energy_with_the_by_product_in_the_gas_eV": -0.09}, "notes_on_the_results": {"doubts": ["Its saddle wasn't followed down to the reactants and the products.", "Its saddle is so flat that the precursor's and the reacting atoms' vibrations show no unstable mode, so it may be only a shoulder."]}}]}}, "comparison": {"about": "These are calculated steps on ideal slabs, and no forecast of whether or where a film grows, even where the methods agree. A rule that we built on such steps called 22 of 50 published cases of selective deposition rightly (44%), where always saying “no selectivity” gets 25. What follows comes from the same states as the rates above. The precursor's uptake is how often an empty site gains it for at least a second. Where the bound molecule stays that long, every collision is assumed to count, less any that a calculated saddle before that state turns back. Otherwise it's the collisions times the chance of its likeliest reaction that leaves its central atom there. It has a range where a product can fall back or carry that atom off, or where the whole molecule, if it ignored its neighbours, would fill most sites but leaves within a second, as the further step that uses that state up takes a second or no time. Where r²SCAN+rVV10 has a by-product leave within that second, its calculated exit is the further step, and gives no range. By our own criterion the inhibitor stays where a lone molecule takes the layer's form within 100 s at 100 Pa, and then can't return to the gas within a second. A form that loses an H to a metal, or an acidic one to a bare metallic nitride's N or a metal's adsorbed O (whose hop to the metal is assumed), stays instead unless it's over 0.2 eV uphill in free energy, with that H adsorbed or gone as H₂ at 0.1 Pa, and always where we lack the H's energy. The layer is then taken to be complete, unless heat removes one of its molecules, or takes one over the top of a scission on a metal (other than a β hydrogen's), within a second, which may only thin it, and the precursor then has no rate. Nor has it where a form that wouldn't last crosses such a top, or loses one of two fragments other than H, sooner than it returns to the gas. Otherwise, where no form stays the surface is taken to be clean, though a few molecules may still break there, and where only another form does, whose layer wasn't calculated, the precursor has no rate. A layer is full by our own cut-off on what a further molecule gains, and a missing molecule's site is as it was before the inhibitor came. Further bonds, cross-links and reactions of a molecule's leftover ligands are left out, and only a few sorts of loss were searched. A form that has given off a by-product is assumed not to return, though on a hydroxylated oxide it might, by taking a neighbouring OH's proton.", "the_inhibitor's_fate": {"oxidised Co": {"note": "These leave out its decomposition, which has no calculated rate.", "r²SCAN+rVV10": ["stays", "stays", "stays"], "rev-vdW-DF2": ["stays", "stays", "stays"], "optB88-vdW": ["stays", "stays", "stays"], "HSE06-D3(BJ)": ["stays", "stays", "stays"]}, "SiO₂": {"r²SCAN+rVV10": ["is thinned by heat", "is thinned by heat", "is thinned by heat"], "rev-vdW-DF2": ["is thinned by heat", "is thinned by heat", "is thinned by heat"], "optB88-vdW": ["is thinned by heat", "is thinned by heat", "is thinned by heat"], "HSE06-D3(BJ)": ["is thinned by heat", "is thinned by heat", "is thinned by heat"], "ωB97M-V": ["is thinned by heat", "is thinned by heat", "is thinned by heat"]}}, "log10_of_the_precursor's_uptake_on_oxidised Co_over_that_on_SiO₂": {"without the inhibitor": {"r²SCAN+rVV10": [1.0, 1.8, 2.2], "rev-vdW-DF2": [2.0, 2.5, 2.8], "optB88-vdW": [0.0, 0.4, 1.0], "HSE06-D3(BJ)": [0.3, 1.1, 1.6], "spread": [2.0, 2.1, 1.8]}}, "at_400_C": {"the inhibitor": "By r²SCAN+rVV10, on oxidised Co the inhibitor stays, and on SiO₂ it is thinned by heat. On oxidised Co no rate is given for the layer's loss by heat. On SiO₂ heat removes a better-held molecule of the layer in about 10^-6 s (C₂H₃O₂* + H* → AcOH, +1.6 eV), but that uses up the acidic H, and so only thins it. What that leaves can differ from the calculated gap.", "without the inhibitor": "By r²SCAN+rVV10, on oxidised Co the precursor binds by 4.5 eV and stays, and is assumed to be taken up at every collision, which is an upper limit, as any barrier on its way in is left out. On oxidised Co the face has to rearrange to reach its bound state. On SiO₂ the precursor is taken up by reacting (O–H* + MoCl₅ → O–MoCl₄* + HCl), at about 10^2 s⁻¹. On SiO₂ that reaction may have an easier way than the one that is given, so the rate may be too low. Its calculated uptake is at least tenfold faster on oxidised Co by r²SCAN+rVV10, rev-vdW-DF2 and HSE06-D3(BJ), but within tenfold on the two by optB88-vdW. It's over 1 s⁻¹ on both by all 4 methods."}}}